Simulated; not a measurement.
{"series": "Al(CH3)2ClF* → Al(CH3)ClF* + CH3*, on the clean faces of conductors", "what_changes": "the face", "about": "These values are gathered from the members' own records, and the series may have further members that aren't given here. A pair of members is compared in the methods that have both. The methods disagree on it if two put it in opposite orders, each by more than any stated margin, and it's otherwise too close to tell if one is within that margin. Signs are counted likewise. A percentage is null where the mean size is within the margin. Agreement between methods doesn't show that they're right.", "quantities": [{"quantity": "the reaction's energy, in eV", "methods_and_checks": ["Plane-wave PAW DFT. rev-vdW-DF2 made the structures and vibrations, from starts that learned potentials proposed, and r²SCAN+rVV10, optB88-vdW and RPBE are single points on those structures. optB88-vdW is close kin to rev-vdW-DF2, so their agreement shows little, and RPBE has no dispersion, so it binds large fragments too weakly. A star marks what is adsorbed. Each fragment is alone in its cell on a clean face, where a film that grows is crowded and rough. Energies are electronic, with no zero-point energy unless they say so. Against 9 binding energies of H, O and small molecules on Ru, Rh and Ir, derived from measurements, the mean absolute error was 0.33 eV (29% of the mean size) in rev-vdW-DF2, 0.49 (43%) in r²SCAN+rVV10, 0.33 (29%) in optB88-vdW and 0.29 (25%) in RPBE. In rev-vdW-DF2, all of them were too strong. RPBE's error is mostly that of NH₃ and two alkanes, which it binds too weakly or not at all. In rev-vdW-DF2, 7 differences between them of over 0.2 eV (0.61 on average) were 25% off, and 100% had the right sign. So rev-vdW-DF2 missed our pass mark (0.2 eV and 25%, with differences under 50% off and 85% right in sign). Trends between faces are barely tested. No measured case had a halogen, a precursor or a large ligand, or was on Mo or a compound. In all 26 whole reactions that were checked against tabulated enthalpies (of metal halides, carbonyls and RuO₄), all four methods put the way from the gaseous precursor to the film too far uphill, by a mean 1.6 to 1.9 eV a molecule (47% to 57% of the mean size). Their spread doesn't show this error, and how it's shared among the steps is unknown."], "members": [{"member": "Al₃Ta(110)", "rev-vdW-DF2": -0.22, "r²SCAN+rVV10": -0.25, "optB88-vdW": -0.12, "RPBE": -0.06}, {"member": "Al₃Ti(110)", "rev-vdW-DF2": -0.1, "r²SCAN+rVV10": -0.12, "optB88-vdW": 0.0, "RPBE": 0.05}, {"member": "D0₂₃-ZrAl₃(110)", "rev-vdW-DF2": -0.2, "r²SCAN+rVV10": -0.19, "optB88-vdW": -0.09, "RPBE": -0.08}, {"member": "IrAl(110)", "rev-vdW-DF2": -0.66, "r²SCAN+rVV10": -0.56, "optB88-vdW": -0.79, "RPBE": -0.84}, {"member": "RhAl(110)", "rev-vdW-DF2": -0.46, "r²SCAN+rVV10": -0.54, "optB88-vdW": -0.31, "RPBE": -0.28}, {"member": "RuAl(100)", "rev-vdW-DF2": -0.11, "r²SCAN+rVV10": -0.07, "optB88-vdW": -0.07, "RPBE": 0.01}, {"member": "RuAl(110)", "rev-vdW-DF2": -0.59, "r²SCAN+rVV10": -0.63, "optB88-vdW": -0.62, "RPBE": -0.7}, {"member": "γ-TiAl(110)", "rev-vdW-DF2": 0.0, "r²SCAN+rVV10": -0.02, "optB88-vdW": 0.09, "RPBE": 0.11}], "agreement": {"margin": 0.05, "all methods but RPBE": {"on_each_member's_sign": {"agree": 6, "disagree": 0, "too_close_to_tell": 2}, "on_each_pair's_order": {"agree": 21, "disagree": 1, "too_close_to_tell": 6}}, "all methods": {"on_each_member's_sign": {"agree": 5, "disagree": 0, "too_close_to_tell": 3}, "on_each_pair's_order": {"agree": 21, "disagree": 1, "too_close_to_tell": 6}}, "r²SCAN+rVV10 against rev-vdW-DF2": {"on_each_member's_sign": {"agree": 7, "disagree": 0, "too_close_to_tell": 1}, "on_each_pair's_order": {"agree": 23, "disagree": 1, "too_close_to_tell": 4}, "mean_difference": -0.005, "mean_absolute_difference_as_percent_of_the_mean_size": 14.5, "mean_absolute_difference_in_changes_between_members_as_percent_of_their_mean_size": 21.9}, "optB88-vdW against rev-vdW-DF2": {"on_each_member's_sign": {"agree": 6, "disagree": 0, "too_close_to_tell": 2}, "on_each_pair's_order": {"agree": 24, "disagree": 0, "too_close_to_tell": 4}, "mean_difference": 0.0537, "mean_absolute_difference_as_percent_of_the_mean_size": 32.1, "mean_absolute_difference_in_changes_between_members_as_percent_of_their_mean_size": 35.0}, "RPBE against rev-vdW-DF2": {"on_each_member's_sign": {"agree": 5, "disagree": 0, "too_close_to_tell": 3}, "on_each_pair's_order": {"agree": 26, "disagree": 0, "too_close_to_tell": 2}, "mean_difference": 0.0688, "mean_absolute_difference_as_percent_of_the_mean_size": 48.3, "mean_absolute_difference_in_changes_between_members_as_percent_of_their_mean_size": 49.0}}}, {"quantity": "the barrier, as the rise from the reactants to the highest of them, the top and the products, in eV", "methods_and_checks": ["Plane-wave PAW DFT. rev-vdW-DF2 made the structures and vibrations, from starts that learned potentials proposed, and r²SCAN+rVV10, optB88-vdW and RPBE are single points on those structures. optB88-vdW is close kin to rev-vdW-DF2, so their agreement shows little, and RPBE has no dispersion, so it binds large fragments too weakly. A star marks what is adsorbed. Each fragment is alone in its cell on a clean face, where a film that grows is crowded and rough. Energies are electronic, with no zero-point energy unless they say so. Against 15 barriers of small molecules on Ru, Rh, Ir and NiAl, derived from measurements (three are those of functionals that match molecular beams, one of them RPBE), the mean absolute error was 0.41 eV (46% of the mean size) in rev-vdW-DF2, 0.50 (55%) in r²SCAN+rVV10, 0.35 (39%) in optB88-vdW and 0.16 (18%) in RPBE. On average rev-vdW-DF2 put the 7 from the gas 0.56 eV (77%) too low, the 5 splittings on the surface 0.29 eV (31%) too low and the 3 recombinations 0.28 eV (22%) too high. In rev-vdW-DF2, 29 differences between them of over 0.2 eV (0.87 on average) were 58% off, and 86% had the right sign. So rev-vdW-DF2 missed our pass mark (0.2 eV and 25%, with differences under 50% off and 85% right in sign). RPBE met it. Trends between faces are barely tested. No measured case had a halogen, a precursor or a large ligand, or was on Mo or a silicide. In all 26 whole reactions that were checked against tabulated enthalpies (of metal halides, carbonyls and RuO₄), all four methods put the way from the gaseous precursor to the film too far uphill, by a mean 1.6 to 1.9 eV a molecule (47% to 57% of the mean size). Their spread doesn't show this error, and how it's shared among the steps is unknown."], "members": [{"member": "Al₃Ta(110)", "rev-vdW-DF2": 0.88, "r²SCAN+rVV10": 0.89, "optB88-vdW": 0.95, "RPBE": 1.14}, {"member": "Al₃Ti(110)", "rev-vdW-DF2": 0.88, "r²SCAN+rVV10": 0.89, "optB88-vdW": 0.95, "RPBE": 1.14}, {"member": "D0₂₃-ZrAl₃(110)", "rev-vdW-DF2": 0.87, "r²SCAN+rVV10": 0.9, "optB88-vdW": 0.95, "RPBE": 1.08}, {"member": "IrAl(110)", "note": "On a rigid slab the saddle has no imaginary mode, so its lowest one is left out of the rates. ", "rev-vdW-DF2": 0.0, "r²SCAN+rVV10": 0.0, "optB88-vdW": 0.0, "RPBE": 0.0}, {"member": "RhAl(110)", "rev-vdW-DF2": 0.17, "r²SCAN+rVV10": 0.09, "optB88-vdW": 0.32, "RPBE": 0.39}, {"member": "RuAl(100)", "rev-vdW-DF2": 0.5, "r²SCAN+rVV10": 0.53, "optB88-vdW": 0.55, "RPBE": 0.75}, {"member": "RuAl(110)", "optB88-vdW": 0.18, "RPBE": 0.14}, {"member": "γ-TiAl(110)", "rev-vdW-DF2": 0.81, "r²SCAN+rVV10": 0.79, "optB88-vdW": 0.87, "RPBE": 1.03}]}]}